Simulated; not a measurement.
{"formula": "MgCd2UO6", "space_group": "P2_1/c", "property": "electric field gradients and quadrupole couplings", "method": {"name": "r²SCAN", "program": "dft", "known_error": "In our tests on 74 crystals, 83 quadrupole couplings of various elements lay typically 10% from the measured ones, and within 25% four times in five, though small ones can be far off."}, "notes": ["The gradients are for atoms at rest. Vzz is the tensor's principal value of largest size. A coupling is the size of eQVzz/h, for the isotope's tabulated quadrupole moment Q (Stone, IAEA, INDC(NDS)-0833, 2021). A site's number counts its element's sites in the structure's order. The gradients are calculated with harder PAW data than usual, which can change the gradients at elements other than U by about a tenth.", "Spin–orbit coupling is left out, which can move the gradients at and beside U. In our tests it moved some heavy elements' by next to nothing, and Bi's in Bi₂Se₃ by over half.", "The remaining notes are on the crystal's structure and ground state.", "Where empty 5f levels set the gap, that in r²SCAN can be far narrower than a hybrid functional's, and we haven't tested it against measurement.", "With spin–orbit coupling a gap in r²SCAN is usually too narrow, so it needn't be nearer the real one than the gap without."], "caution": "Some of these results are doubtful; see the notes after them.", "values": {"sites": {"Mg": {"Vzz_1e21_V_per_m2": 0.42, "asymmetry": 0.48, "isotope": "25Mg", "quadrupole_coupling_size_MHz": 2.04, "highest_NQR_line_MHz": 0.588}, "Cd": {"Vzz_1e21_V_per_m2": -7.45, "asymmetry": 0.26}, "U": {"Vzz_1e21_V_per_m2": 21.6, "asymmetry": 0.86, "Vzz_axis": "at 67° to its shortest bond (to O)"}, "O1": {"Vzz_1e21_V_per_m2": 1.32, "asymmetry": 0.03, "isotope": "17O", "quadrupole_coupling_size_MHz": 0.815, "highest_NQR_line_MHz": 0.244}, "O2": {"Vzz_1e21_V_per_m2": 1.94, "asymmetry": 0.03, "isotope": "17O", "quadrupole_coupling_size_MHz": 1.2, "highest_NQR_line_MHz": 0.36}, "O3": {"Vzz_1e21_V_per_m2": 2.9, "asymmetry": 0.21, "isotope": "17O", "quadrupole_coupling_size_MHz": 1.79, "highest_NQR_line_MHz": 0.533}}}, "structure": {"cell": {"a": 5.475, "b": 5.66, "c": 9.716, "beta": 124.13}, "sites": [["Mg", "2a", 0, 0, 0], ["Cd", "4e", 0.2401, 0.0484, 0.75], ["U", "2d", 0.5, 0, 0.5], ["O", "4e", 0.1304, 0.1921, 0.4401], ["O", "4e", 0.2526, 0.6945, 0.4383], ["O", "4e", 0.3618, 0.0575, 0.2491]], "relaxed_in": "r²SCAN", "starting_structure": "a calculated one from the Alexandria database"}, "ground_state": {"method": "r²SCAN", "program": "dft", "energy_above_hull_meV_per_atom": 11, "magnetic_order": "none"}, "notes_on_the_results": {"notes": ["Where the asymmetry is near 1, Vzz's sign and axis say little."]}, "run_times": {"this_property": ["r²SCAN single point with electric field gradients (20 atoms, 150 k-points, 800 eV cutoff): 24 s on 16 vCPUs (Intel Xeon)."]}}